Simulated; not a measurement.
{"formula": "PbLaO2(NO3)", "space_group": "Cm", "property": "refractive index and optical absorption", "method": {"name": "r²SCAN+rVV10 by independent particles, moved to HSE06's gap, without excitons, local fields, phonons or spin–orbit coupling", "program": "dft", "known_error": "In our tests on 54 crystals with direct gaps over 1.2 eV, it missed the refractive index measured below the gap by 3% on average, while Abbe numbers were about a quarter too high, and absorption near the edge was often only half the measured."}, "notes": ["Local fields would lower the index and the absorption most for light polarised perpendicular to its layers. In our tests on four layered semiconductors, that index less the one within the layers was 0.2 to 0.6 too high, so a large birefringence may be half the real one, and a small one many times too small or of the wrong sign. If p, d or f levels of Pb form a band edge, spin–orbit coupling mixes them, which can brighten a weak or forbidden transition, though not one that parity forbids, and can shrink the spread between polarisations. r²SCAN+rVV10 misplaces the f levels of La, so the transitions from or to them are unreliable.", "The onsets share the error of HSE06's gap. In our tests on 150 semiconductors to which it gave 1 to 4 eV, HSE06 missed the measured gap by 0.3 eV on average, and was up to about 1 eV too narrow in ionic ones.", "Coordinates of k are in the reciprocal axes of the conventional cell.", "The remaining notes are on the crystal's structure and ground state.", "The gap in r²SCAN+rVV10 is typically 20 to 30% too narrow, by our tests."], "values": {"refractive_index_at_long_wavelengths": 2.0, "electronic_permittivity": 4.02, "refractive_index_at_589_nm": 2.06, "refractive_index_at_589_nm_by_polarisation": {"at 26° from a": 1.95, "at 33° from c": 2.1, "along b": 2.13}, "birefringence_at_long_wavelengths": 0.167, "birefringence_at_589_nm": 0.18, "abbe_number": 23, "onset_of_direct_absorption_at_1_per_μm_eV": 3.49, "onset_above_band_gap_eV": 0.14, "onset_of_direct_absorption_at_10_per_μm_eV": 3.81, "direct_absorption_at_589_nm_per_μm": 0, "efficiency_of_an_ideal_solar_cell_0.5_μm_thick_by_direct_absorption_percent": 1.2}, "structure": {"cell": {"a": 13.417, "b": 4.651, "c": 3.843, "beta": 96.89}, "sites": [["Pb", "2a", 0, 0, 0], ["La", "2a", 0.3388, 0, 0.4246], ["N", "2a", 0.6865, 0, 0.7545], ["O", "2a", 0.4322, 0, 0.9668], ["O", "2a", 0.6177, 0, 0.5101], ["O", "2a", 0.8982, 0, 0.4605], ["O", "4b", 0.2221, 0.2668, 0.8789]], "relaxed_in": "r²SCAN+rVV10", "starting_structure": "a calculated one from the Materials Project"}, "ground_state": {"method": "r²SCAN+rVV10", "program": "dft", "energy_above_hull_meV_per_atom": 63, "magnetic_order": "none"}, "notes_on_the_results": {"notes": ["Every transition is moved up by 0.91 eV, which makes the least direct gap 3.47 eV, as in HSE06. The band gap in HSE06 is 3.35 eV, and without phonons nothing is absorbed between the two.", "The transition across r²SCAN+rVV10's least direct gap, at the zone-boundary point k = (0, 0, 0.5), is weak: its Kane energy 2|p|²/m is 0.13 eV, as a mean over polarisations. The first transition at that point whose mean Kane energy is 1 eV or more lies 2.89 eV higher.", "Some polarisation reaches 1 per μm at 3.47 eV, and at 3.64 eV all of them do, a spread of 0.17 eV. The first polarisation lies at 3° from a and the last perpendicular to the ab plane, 87° apart.", "Up to 10 eV, the mean ε₂, smoothed by 0.1 eV, has peaks of 1.0 at 3.9 eV, 1.1 at 4.8 eV and 7.5 at 6.5 eV."]}, "run_times": {"this_property": ["HSE06 single point with band energies (8 atoms, 75 k-points, bands at 7 k-points): 14 s on 16 vCPUs (AMD EPYC).", "r²SCAN+rVV10 single point with independent-particle optics (8 atoms, 160 k-points, 80-point k-mesh for the optics, 68 bands, k·p interpolation between the k-points): 18 s on 4 vCPUs (AMD EPYC).", "r²SCAN+rVV10 single point with independent-particle optics (8 atoms, 160 k-points, 1 k-point for the optics, 26 empty bands): 17 s on 4 vCPUs (AMD EPYC).", "Together these used 6.1 vCPU-minutes."]}}